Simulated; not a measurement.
{"formula": "Ca2LaTi2O7", "space_group": "I4/mmm", "property": "orbital make-up of the electronic states", "method": {"name": "r²SCAN+U (U = 1.4 eV on Ti), with Löwdin's projections of the states", "program": "our DFT code", "known_error": "In our tests on eleven compounds of Cr to Ni, VASP's U, which acts on other orbitals than our DFT code's, gave the d states 1 to 9 points more of the valence edge, in one made the lowest empty state another band's, and moved the d states' centre up by up to 0.4 eV and the anion's p down by up to 0.6 in the five where those were compared, while another choice of orbitals often changes a share by 10 to 60% of itself."}, "notes": ["Our DFT code projects the states on free atoms' orbitals, made orthogonal by Löwdin's method, and our own script averages over energy, so counts and shares are approximate.", "A shell's centre is the mean energy of the middle 80% of its filled states, over all its element's atoms, and its marks are the means around their 10% and 90% points. Its count includes its share of the bonds, so a formally empty shell has one too.", "What a shell has below the lowest energy that is counted, as in the 2s bands of N, O and F, is left out, so its count can be short.", "Energies are from the Fermi level, and states are counted down to −12 eV. A shell may have gaps between its marks, so its centre is a mean and needn't be a level. Weight in a distant band can pull a mark far out, and the centre too.", "The U lowers the filled states of the shell that it acts on and raises the empty ones, so these figures depend on its size.", "Densities of states are of both spins, and are converged to about 5%, except beside narrow peaks and in dips. Those at the Fermi level are averaged over about 0.1 eV, so beside a steep edge they take in its tail.", "The rest of the states lies in shells that aren't named, such as most elements' outer s, or in no orbital, as between the atoms. Most metals' empty p shells aren't projected on, so their neighbours' counts and shares take in part of that weight.", "The empty d shell of Ca is projected on for the shares, and not for the counts.", "The d shells of Ca and La are wide enough to take in part of the neighbours' states, so their weight in the filled states and at the Fermi level can be too high.", "The f shell of La is empty in the free atom, so its count is mixed in from other states, and its weight in the filled states and at the Fermi level depends much on the projection.", "The remaining notes are on the crystal's structure and ground state.", "r²SCAN+U can choose the wrong magnetic order, or give one to a crystal that really has none."], "caution": "The crystal's structure or ground state is in some doubt; see the notes after the results.", "structure": {"cell": {"a": 3.911, "c": 19.509}, "sites": [["Ca", "4e", 0, 0, 0.1844], ["La", "2a", 0, 0, 0], ["Ti", "4e", 0, 0, 0.396], ["O", "2b", 0, 0, 0.5], ["O", "4e", 0, 0, 0.2985], ["O", "8g", 0, 0.5, 0.0968]], "relaxed_in": "r²SCAN+U (U = 1.4 eV on Ti)", "starting_structure": "a calculated one, made by putting other elements into a structure from the Materials Project or the Crystallography Open Database and relaxing it with the learned potential PET-OMat"}, "values": {"filled_shells": {"La 5d": {"electrons_per_atom": 1.1, "centre_eV": -6.31, "lower_mark_eV": -7.6, "upper_mark_eV": -4.3}, "La 4f": {"electrons_per_atom": 0.2, "centre_eV": -4.97, "lower_mark_eV": -7.1, "upper_mark_eV": -1.5}, "Ti 3d": {"electrons_per_atom": 2.1, "centre_eV": -5.71, "lower_mark_eV": -7.5, "upper_mark_eV": -0.4}, "O 2p": {"electrons_per_atom": 5.0, "centre_eV": -5.66, "lower_mark_eV": -7.3, "upper_mark_eV": -4.2}}, "states_at_the_fermi_level_per_eV_per_atom": 0.083, "mean_states_per_eV_per_atom_in_ranges_from_the_fermi_level": {"−1.5 to 0 eV": 0.056, "−0.3 to 0 eV": 0.09, "0 to 0.3 eV": 0.097, "0 to 1.5 eV": 1.03}, "shares_at_the_fermi_level_percent": {"Ti 3d": 76, "O 2p": 12, "La 5d": 4, "La 4f": 4, "Ca 3d": 2, "the rest": 2}, "states_at_the_fermi_level_per_eV_per_atom_of_its_element": {"Ca 3d": 0.011, "La 5d": 0.042, "La 4f": 0.039, "Ti 3d": 0.38, "O 2p": 0.017}}, "ground_state": {"method": "r²SCAN+U", "program": "our DFT code", "energy_above_hull_meV_per_atom": 52, "magnetic_order": "antiferromagnetic"}, "notes_on_the_results": {"notes": ["Within 1.5 eV of the Fermi level the density of states, per eV and atom and averaged over about 0.1 eV, is highest (2.75) at +1.45 eV. Unaveraged, it is under 0.002, as in a gap or a very light band, from about −3.65 to −0.90 eV.", "The remaining notes are on the crystal's structure and ground state.", "In its magnetic order, a distortion strains the crystal by up to 0.3%, which is averaged out in the structure that is given.", "The electrons with a U may settle in several states, and this is the lowest that a search found in this cell.", "The ground state's Fermi level lies about 0.9 eV above a gap of about 2.7 eV, with 2 electrons between them for every 24 atoms.", "The crystal comes out as a metal with its U, which suits insulators: a U favours moments, and an order of charges or orbitals that would open a gap can be missed."]}, "run_times": {"this_property": ["Our DFT code, r²SCAN+U single point with density of states, 2 runs (24 atoms, 405 k-points, 2,601-point k-mesh for the density of states, spin-polarised): 2.8 to 4.0 min each on 16 vCPUs (AMD EPYC).", "Of these, the runs added for the analysis of the shells (methods run: r²SCAN+U) used 63 vCPU-minutes.", "Of these, the runs added for the analysis of the Fermi level (methods run: r²SCAN+U) used 44 vCPU-minutes.", "A calculation may also rest on runs that weren't added for it."]}}